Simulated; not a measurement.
{"material": "amorphous Si₈₀Ti₂₀ oxide", "family": "silicate glasses and oxynitrides", "design": {"base": "Si", "second": "Ti", "second_percent": 20, "third": null, "third_percent": 0, "fourth": null, "fourth_percent": 0, "nitrogen": 0}, "nominal_atomic_percent": {"O": 66.67, "Si": 26.67, "Ti": 6.67}, "method": "One cell of this glass, which learned potentials quenched from the melt and DFT then relaxed. One cell's values scatter about the glass's. Springs kept the hot anions from pairing. So fast a quench leaves more disorder than a real glass has, and the composition may really crystallise or unmix. VASP then calculated the cells in r²SCAN+rVV10 at one k-point, without spin. A cell counts as relaxed if no force is over 0.15 eV/Å. A learned potential proposes how the ions follow a strain or a field, and directions in which it slides are pinned. That can leave one cell's modulus a fifth too high. The moduli are Voigt's averages, an upper bound. Neighbours are counted within 1.32 times the cation's usual distance to its three nearest anions, and their means are over the cations. The mean bond length averages each kind of bond's median. The formation energy is from the elements' crystals and molecules, whose runs had their own cutoff and k-meshes, with no correction. The electrons' responses are plain r²SCAN's. The spectrum is of independent electrons on a finer mesh, with the empty bands raised by HSE06's shift. Tauc's line is fitted where α is 30,000 to 200,000 per cm, and no gap is given where it ends well below the cells' lowest transitions. The index is at 633 nm, from ε∞ in a finite field, with that spectrum's dispersion.", "check_against_measurements": {"summary": "Against measurements on dense films and bulk glasses of oxides and oxynitrides, this method's mean error, and its root-mean-square error in a change, were: density 1% low and 5% (45 cases); Young's modulus 18% low and 21% (29 cases); index 1% high and 3% (34 cases); dielectric constant κ 3% low and 37% (76 cases); Tauc gap 13% low and 23% (31 cases, and 1 with no value). Over amorphous materials of all sorts, they were 1% high and 2% for 50 bond lengths, and 1% high and 13% for 53 coordination numbers. No formation energy or thermal conductivity was compared.", "properties": {"density": {"bar": "met", "least_change_taken_as_resolved": "12%"}, "Young's modulus": {"bar": "missed, with an error in a change of 21% (23% among films), against a bar of 11% and 64% for predicting no change", "least_change_taken_as_resolved": "26%"}, "refractive index": {"bar": "missed, with an error in a change of 4.1% among films, against a bar of 3.5% and 19% for predicting no change", "least_change_taken_as_resolved": "7%"}, "dielectric constant κ": {"bar": "missed, with an error in a change of 37% (45% among films), against a bar of 15% and 90% for predicting no change", "least_change_taken_as_resolved": "57%"}, "Tauc gap": {"bar": "missed, with an error in a change of 23%, against a bar of 9% and 39% for predicting no change", "least_change_taken_as_resolved": "26%"}, "mean bond length": {"bar": "missed, with an error in a change of 2.7% among films, against a bar of 2% and 22% for predicting no change", "least_change_taken_as_resolved": "4%"}, "mean coordination number": {"bar": "missed, with an error in a change of 13% (15% among films), against a bar of 10% and 69% for predicting no change", "least_change_taken_as_resolved": "17%"}}}, "atoms_in_the_cell": {"O": 68, "Si": 27, "Ti": 7}, "density_g_per_cm3": 2.484, "youngs_modulus_gpa": 56.608, "mean_coordination": 4.176, "mean_bond_length_angstrom": 1.675, "formation_energy_ev_per_atom": -3.025, "bulk_modulus_gpa": 40.429, "shear_modulus_gpa": 22.346, "failures": [], "structure_from_the_learned_potential": {"cubic_cell_side_angstrom": 11.36, "positions_angstrom": {"O": [[10.799, 10.734, 4.596], [2.055, 2.304, 0.085], [6.596, 10.78, 0.234], [3.095, 1.238, 9.475], [8.405, 3.42, 4.048], [10.807, 3.943, 1.954], [4.773, 1.239, 0.348], [2.439, 5.419, 5.58], [6.254, 2.062, 4.839], [4.369, 1.559, 6.712], [4.22, 9.704, 4.487], [9.412, 4.745, 7.623], [4.897, 6.349, 9.873], [10.446, 10.344, 0.269], [8.252, 9.188, 1.206], [7.639, 10.082, 7.441], [10.89, 6.554, 6.621], [6.394, 4.576, 2.89], [11.073, 6.281, 3.594], [4.128, 10.033, 0.071], [5.172, 7.407, 3.712], [1.629, 11.001, 11.172], [11.007, 6.429, 1.066], [8.306, 9.583, 9.971], [3.362, 5.574, 3.173], [10.375, 8.811, 2.404], [0.723, 4.535, 7.884], [1.147, 8.767, 0.721], [9.375, 11.287, 2.51], [8.689, 0.99, 4.88], [9.963, 2.319, 8.092], [10.885, 1.821, 3.734], [7.877, 3.535, 9.305], [2.054, 11.084, 5.179], [1.98, 6.893, 7.729], [1.011, 8.552, 3.929], [0.38, 0.67, 7.016], [4.458, 3.733, 1.192], [7.857, 2.835, 6.667], [4.058, 5.365, 7.631], [2.736, 10.702, 2.597], [9.775, 11.15, 8.513], [0.436, 9.303, 9.483], [4.078, 3.508, 4.835], [1.663, 3.671, 3.776], [5.006, 10.207, 7.214], [6.817, 4.408, 0.238], [3.247, 7.948, 1.979], [6.295, 8.557, 5.755], [4.496, 3.696, 9.756], [8.231, 5.938, 4.594], [8.719, 5.394, 2.143], [6.384, 8.172, 10.971], [0.581, 9.388, 6.478], [2.519, 10.702, 7.781], [2.473, 5.294, 9.768], [0.355, 1.206, 9.621], [7.517, 6.125, 9.729], [9.666, 8.543, 8.045], [9.397, 4.758, 11.096], [6.245, 8.034, 8.339], [9.921, 8.362, 5.05], [4.051, 0.98, 4.127], [3.886, 7.578, 6.028], [10.754, 4.333, 5.402], [5.349, 0.017, 9.407], [0.087, 6.666, 9.317], [5.162, 6.228, 1.362]], "Si": [[5.729, 4.704, 1.398], [10.845, 4.935, 6.907], [6.273, 7.17, 9.703], [8.825, 9.872, 8.494], [3.268, 10.945, 4.119], [9.92, 0.537, 3.925], [2.93, 4.514, 4.319], [4.038, 5.139, 9.251], [7.907, 4.714, 10.44], [10.811, 0.99, 8.306], [1.307, 5.767, 8.784], [11.285, 9.235, 4.901], [5.176, 11.225, 10.989], [4.235, 6.792, 2.55], [7.36, 9.415, 11.254], [9.59, 9.97, 1.605], [10.019, 5.149, 1.192], [0.479, 9.83, 11.004], [3.146, 6.335, 6.694], [4.677, 2.034, 5.183], [1.769, 1.11, 10.38], [6.275, 9.235, 7.234], [4.892, 8.337, 4.995], [8.717, 3.322, 7.94], [7.801, 2.328, 5.124], [1.429, 10.85, 6.642], [7.895, 4.854, 3.425]], "Ti": [[0.315, 7.625, 2.34], [9.93, 6.579, 4.929], [3.853, 2.686, 11.187], [4.131, 0.267, 8.028], [2.85, 9.572, 1.225], [11.359, 8.091, 8.144], [11.242, 3.578, 3.681]]}}, "structure_relaxed_by_dft": {"cubic_cell_side_angstrom": 11.339, "positions_angstrom": {"O": [[10.798, 10.698, 4.595], [2.059, 2.297, 0.091], [6.617, 10.762, 0.256], [3.107, 1.234, 9.458], [8.383, 3.403, 4.023], [10.796, 3.934, 1.956], [4.792, 1.255, 0.34], [2.413, 5.437, 5.563], [6.236, 2.043, 4.839], [4.343, 1.547, 6.703], [4.241, 9.707, 4.429], [9.399, 4.752, 7.612], [4.891, 6.34, 9.859], [10.439, 10.335, 0.257], [8.278, 9.135, 1.209], [7.604, 10.093, 7.432], [10.886, 6.551, 6.607], [6.37, 4.582, 2.876], [11.047, 6.27, 3.598], [4.149, 10.019, 0.106], [5.135, 7.384, 3.699], [1.646, 10.97, 11.133], [11.01, 6.426, 1.086], [8.296, 9.553, 9.953], [3.339, 5.542, 3.155], [10.44, 8.811, 2.401], [0.733, 4.529, 7.873], [1.151, 8.742, 0.688], [9.372, 11.254, 2.511], [8.676, 0.975, 4.88], [9.954, 2.323, 8.05], [10.873, 1.805, 3.742], [7.866, 3.529, 9.29], [2.065, 11.026, 5.188], [1.96, 6.901, 7.728], [1.035, 8.49, 3.962], [0.38, 0.648, 6.994], [4.434, 3.742, 1.186], [7.844, 2.846, 6.644], [4.035, 5.383, 7.612], [2.681, 10.687, 2.587], [9.754, 11.135, 8.506], [0.425, 9.295, 9.437], [4.074, 3.523, 4.858], [1.659, 3.644, 3.787], [4.97, 10.174, 7.177], [6.795, 4.421, 0.228], [3.159, 7.915, 1.995], [6.286, 8.536, 5.733], [4.49, 3.685, 9.713], [8.19, 5.916, 4.605], [8.71, 5.399, 2.15], [6.375, 8.157, 10.965], [0.575, 9.343, 6.482], [2.507, 10.661, 7.805], [2.473, 5.301, 9.769], [0.368, 1.21, 9.587], [7.514, 6.128, 9.698], [9.625, 8.529, 7.999], [9.384, 4.77, 11.082], [6.224, 8.032, 8.325], [9.885, 8.34, 5.034], [4.012, 1.003, 4.112], [3.855, 7.606, 6.015], [10.731, 4.325, 5.393], [5.356, 11.324, 9.39], [0.07, 6.652, 9.309], [5.124, 6.236, 1.345]], "Si": [[5.706, 4.715, 1.385], [10.833, 4.93, 6.894], [6.264, 7.168, 9.687], [8.801, 9.859, 8.473], [3.254, 10.931, 4.098], [9.911, 0.52, 3.928], [2.913, 4.506, 4.323], [4.033, 5.136, 9.229], [7.898, 4.717, 10.418], [10.793, 0.99, 8.28], [1.302, 5.761, 8.786], [11.264, 9.191, 4.9], [5.198, 11.209, 10.981], [4.189, 6.778, 2.541], [7.369, 9.388, 11.25], [9.608, 9.938, 1.605], [10.011, 5.146, 1.203], [0.483, 9.809, 10.96], [3.121, 6.355, 6.677], [4.658, 2.036, 5.18], [1.777, 1.108, 10.357], [6.256, 9.222, 7.212], [4.878, 8.336, 4.972], [8.702, 3.325, 7.92], [7.786, 2.315, 5.109], [1.431, 10.8, 6.648], [7.87, 4.848, 3.419]], "Ti": [[0.391, 7.599, 2.341], [9.894, 6.556, 4.918], [3.851, 2.693, 11.162], [4.122, 0.252, 8.018], [2.836, 9.561, 1.213], [11.318, 8.066, 8.118], [11.221, 3.559, 3.682]]}}, "run_times": ["melt and quench on the learned potential PET-MAD-S 1.6 (with VASP's single points, to correct its pressure), 6 runs (99 to 102 atoms): 5,680 to 7,002 s each on 4 vCPUs (AMD EPYC, Intel Xeon).", "r²SCAN+rVV10 relaxation in VASP, 6 runs (99 to 102 atoms): 260 to 1,578 s each on 16 vCPUs (AMD EPYC, Intel Xeon).", "r²SCAN response to a field in VASP, 4 runs (99 to 102 atoms): 835 to 1,835 s each on 16 vCPUs (AMD EPYC, Intel Xeon).", "r²SCAN+rVV10 force constants in VASP, 4 runs (99 to 102 atoms): 599 to 1,009 s each on 16 vCPUs (AMD EPYC).", "r²SCAN+rVV10 elastic constants in VASP, 6 runs (99 to 102 atoms): 783 to 1,537 s each on 16 vCPUs (AMD EPYC, Intel Xeon).", "HSE06 levels in VASP, 4 runs (99 to 102 atoms): 143 to 212 s each on 16 vCPUs (AMD EPYC).", "r²SCAN optical spectrum in VASP, 4 runs (99 to 102 atoms): 627 to 891 s each on 16 vCPUs (AMD EPYC).", "r²SCAN response to a field in VASP (again, by damped steps, as the Born charges had missed their sum rule), 2 runs (99 to 102 atoms): 1,043 to 1,167 s each on 16 vCPUs (Intel Xeon)."]}